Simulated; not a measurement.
{"material": "amorphous Si₇₇Al₂₃ oxide", "nominal_atomic_percent": {"Al": 7.97, "O": 65.34, "Si": 26.69}, "how_its_cells_were_made": "The learned potential PET-MAD-S 1.6 cooled 6 melts of about 100 atoms (starting temperature 4100 to 4400 K) at 91 to 98 K/ps, with its pressure corrected to DFT's, to 45% of their starting temperature, and then to 300 K in a few ps. VASP, in r²SCAN+rVV10 without spin, then relaxed each glass's atoms and volume at 0 K. Springs kept the hot anions from pairing. So fast a quench leaves more disorder than a real glass has, and the composition may really crystallise or unmix.", "cell": "Number 1 of 6. One cell's values scatter about the glass's.", "atoms_in_the_cell": {"Al": 8, "O": 66, "Si": 27}, "structure": {"method": "A learned potential's quench, last relaxed in r²SCAN+rVV10 by our DFT code.", "cubic_cell_side_angstrom": 11.066, "positions_angstrom": {"Al": [[5.39, 9.69, 4.2], [2.2, 9.35, 7.6], [7.34, 9.47, 6.84], [9.62, 10.1, 5.55], [6.29, 6.17, 2.45], [4.14, 8.0, 9.78], [7.83, 7.74, 4.24], [0.87, 3.97, 6.39]], "O": [[0.07, 10.73, 2.64], [4.48, 2.54, 2.73], [2.56, 3.61, 6.37], [11.04, 2.5, 6.35], [9.63, 6.4, 0.91], [0.56, 8.21, 2.83], [6.93, 9.0, 8.45], [5.7, 9.14, 2.56], [1.69, 4.28, 10.75], [5.24, 4.19, 4.74], [6.91, 2.37, 3.76], [9.42, 8.64, 9.3], [0.73, 1.91, 3.87], [4.14, 8.79, 4.89], [8.99, 4.9, 7.04], [3.31, 6.32, 10.42], [9.81, 5.1, 9.71], [9.2, 8.83, 6.73], [4.85, 9.11, 0.03], [6.26, 6.57, 4.21], [4.68, 0.2, 9.47], [3.08, 8.52, 1.89], [5.1, 6.88, 1.42], [8.28, 10.99, 6.43], [6.88, 10.91, 10.82], [7.86, 1.2, 8.72], [7.06, 4.14, 8.77], [3.28, 10.74, 7.23], [1.75, 6.28, 1.5], [0.46, 9.54, 7.88], [9.84, 3.67, 0.83], [6.89, 9.05, 5.15], [7.76, 7.28, 2.44], [4.86, 0.23, 3.84], [5.26, 6.81, 9.15], [11.03, 2.48, 9.86], [0.74, 4.55, 8.27], [6.23, 4.48, 2.34], [10.7, 6.95, 7.78], [2.57, 0.68, 2.48], [9.37, 9.21, 4.01], [9.29, 1.57, 4.54], [6.49, 5.57, 6.64], [2.37, 2.58, 8.8], [4.69, 0.44, 1.11], [5.18, 4.45, 10.58], [7.66, 4.96, 0.13], [9.53, 8.98, 1.44], [2.91, 8.8, 9.06], [7.62, 7.92, 10.94], [2.18, 8.06, 6.41], [2.53, 6.93, 3.96], [7.48, 2.4, 6.32], [0.8, 6.6, 10.05], [6.86, 2.44, 10.79], [7.91, 6.62, 8.63], [11.06, 5.12, 5.47], [11.04, 11.02, 5.5], [4.52, 2.08, 7.57], [8.67, 4.13, 4.62], [0.47, 1.73, 1.23], [9.15, 1.2, 0.02], [4.15, 6.34, 5.86], [3.93, 4.62, 8.32], [6.0, 0.12, 7.15], [8.92, 6.68, 5.02]], "Si": [[1.85, 5.88, 11.03], [10.85, 1.5, 5.13], [3.22, 7.57, 5.31], [8.65, 7.69, 1.11], [1.98, 7.5, 2.57], [1.0, 0.99, 2.57], [1.19, 3.41, 9.47], [9.27, 5.02, 0.17], [9.46, 5.27, 5.5], [6.69, 3.97, 10.35], [4.49, 5.47, 9.55], [4.17, 0.95, 2.59], [10.37, 2.24, 0.26], [7.6, 5.3, 7.77], [10.98, 5.88, 8.9], [5.51, 5.65, 5.38], [5.69, 3.39, 3.37], [10.45, 9.3, 2.75], [4.49, 0.46, 7.85], [7.72, 1.14, 10.34], [8.11, 2.63, 4.8], [4.68, 8.4, 1.6], [7.89, 8.06, 9.34], [7.39, 1.07, 7.19], [10.31, 8.54, 7.94], [5.26, 10.77, 10.89], [3.38, 3.22, 7.67]]}}, "density": {"method": "The volume that VASP's r²SCAN+rVV10 gave after the learned potential's quench.", "known_error": "It was 4% from the measured density (root mean square) in 45 oxide glasses and dense films.", "g_per_cm3": 2.49}, "thermal_conductivity": {"method": "Calculated by the harmonic theory of Allen and Feldman, in r²SCAN+rVV10 without spin, by our plane-wave PAW DFT code. That relaxed the cell's atoms again at its volume, to 0.003 eV/Å, and found its force constants by perturbation theory, at 500 eV and Γ. They were interpolated to 4×4×4 wavevectors, with the long-ranged forces of the Born charges. A mode's diffusivity sums its couplings to the others by the heat flux, and we gave that sum's delta function a Gaussian's standard deviation of 1.5 meV, which is four spacings of the lower half of the modes. The modes have Bose–Einstein statistics, and the structure is frozen at every temperature. Anharmonicity, the long free paths of sound waves, any electrons' heat and a film's interfaces are left out.", "known_error": "It usually reads low, and it failed its check on films. For about 55 bulk oxide glasses at room temperature, it gave a median 0.8 of the measured value, and 0.65 to 1.1 for eight in ten. About a quarter of those were measured as diffusivities, which we multiplied by our own heat capacities. For 19 oxide and nitride films the median was 0.8 too, but that range was 0.5 to 1.6, and it predicted the changes between one laboratory's films no better than assuming none. In–Zn and In–Ga–Zn oxides read 0.45 to 0.75, and no oxide of Hf or Zr could be checked. Other temperatures are nearly unchecked, and the cold values can be much lower still, as Si₃N₄'s was at 100 K.", "at_300_k_w_per_m_k": 0.96, "along_x_y_and_z_at_300_k_w_per_m_k": [0.973, 0.971, 0.936], "by_temperature_w_per_m_k": {"100 K": 0.442, "150 K": 0.64, "200 K": 0.78, "250 K": 0.883, "300 K": 0.96, "400 K": 1.07, "500 K": 1.13, "600 K": 1.17}}, "dielectric_response": {"method": "Perturbation theory in r²SCAN+rVV10 by our DFT code, on a shifted 2×2×2 mesh, with the ions' part from the harmonic modes at Γ. One soft mode can dominate that part in a cell.", "known_error": "These weren't themselves checked against measurements. In 356 oxide cells both constants were a median 2% above those of a method in VASP, whose static constant erred by about 25% against measured oxides. That one was 1.6 to 1.8 times too high for five of nine films with much La or Zr, and only 0.4 to 0.6 of the four highest measured constants, those of Nb₂O₅, SrTa₂O₆, LaLuO₃ and a bismuth borate.", "electronic_dielectric_constant": 2.32, "static_dielectric_constant": 4.75, "mean_born_charges_e": {"Al": 2.7, "O": -1.64, "Si": 3.21}}, "run_times": ["r²SCAN+rVV10 relaxation, perturbation theory with a field and Allen–Feldman sums in our DFT code (101 atoms): 390 s on 16 vCPUs (AMD EPYC)."]}